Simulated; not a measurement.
{"series": "Core levels after adsorption of oxidants on aminated monoclinic HfO₂(001), with 3.8 bridging NH₂ and 3.8 bridging OH per nm²", "what_changes": "the oxidant", "about": "These values are gathered from the members' own records, and the series may have further members that aren't given here. A pair of members is compared in the methods that have both. The methods disagree on it if two put it in opposite orders, each by more than any stated margin, and it's otherwise too close to tell if one is within that margin. Signs are counted likewise. A percentage is null where the mean size is within the margin. Agreement between methods doesn't show that they're right.", "quantities": [{"quantity": "O 1s binding energy from the clean face's vacuum level, in eV", "methods_and_checks": ["Plane-wave PAW DFT in VASP 6.6.1, as the difference of total energies with and without a core hole, corrected on a surface for the hole's periodic images. Each functional takes the same structure, which r²SCAN+rVV10 in our DFT code relaxed, mostly from a learned potential's proposal. Each element's binding energies are tied to one measured line, so the functionals' agreement on their size shows little, and it's their changes between members that test them. The runs have a frozen core, and on our test molecules r²SCAN's 2p shifts of Al, Si, P and S were on average 6 to 7% larger than all-electron PySCF's, by up to 0.6 eV, and some metals' were off by as large a share or more. A small shift whose initial- and final-state parts nearly cancel can be off by a larger one. A member with unlike atoms of an element gives the sort that its note names. Unless the quantity names an element, that atom can be of another element from one member to the next, as the one that binds comes first. Outside metals each face has its own zero, its vacuum level, so a change of binding energy between faces includes that of their potentials, and spectra wouldn't show it as it stands. Members can differ in their site and coverage, and their own records have the known errors."], "members": [{"member": "H2O", "note": "1s of O in H2O, bonded to 2 H, and to Hf of the surface; its sort is unchecked against measurements", "r²SCAN": 538.63, "HSE06": 538.64, "PBEsol": 538.51}, {"member": "H2O2", "note": "1s of O in H2O2, bonded to H and O, and to Hf of the surface; its own record has a doubt; its sort is unchecked against measurements. Its energy was slow to settle, probably as electrons drifted into a level that the hole pulls down, so every functional's value may include some or all of that transfer.", "r²SCAN": 538.7, "HSE06": 538.92, "PBEsol": 538.69}, {"member": "O3", "note": "1s of O in O3, bonded to O, and to Hf of the surface; its sort is unchecked against measurements", "r²SCAN": 535.81, "HSE06": 535.87, "PBEsol": 535.91}, {"member": "CO2", "note": "1s of O in CO2, bonded to C, and to Hf of the surface; its sort is unchecked against measurements", "r²SCAN": 535.87, "HSE06": 535.85, "PBEsol": 535.92}], "agreement": {"margin": 0.1, "all methods": {"on_each_member's_sign": {"agree": 4, "disagree": 0}, "on_each_pair's_order": {"agree": 4, "disagree": 0, "too_close_to_tell": 2}}, "HSE06 against r²SCAN": {"on_each_member's_sign": {"agree": 4, "disagree": 0}, "on_each_pair's_order": {"agree": 4, "disagree": 0, "too_close_to_tell": 2}, "mean_difference": 0.0675, "mean_absolute_difference_as_percent_of_the_mean_size": 0.0, "mean_absolute_difference_in_changes_between_members_as_percent_of_their_mean_size": 6.7}, "PBEsol against r²SCAN": {"on_each_member's_sign": {"agree": 4, "disagree": 0}, "on_each_pair's_order": {"agree": 4, "disagree": 0, "too_close_to_tell": 2}, "mean_difference": 0.005, "mean_absolute_difference_as_percent_of_the_mean_size": 0.0, "mean_absolute_difference_in_changes_between_members_as_percent_of_their_mean_size": 6.3}}}, {"quantity": "shift of the named atom's line from the free molecule's, in eV", "methods_and_checks": ["Plane-wave PAW DFT in VASP 6.6.1, as the difference of total energies with and without a core hole, corrected on a surface for the hole's periodic images. Each functional takes the same structure, which r²SCAN+rVV10 in our DFT code relaxed, mostly from a learned potential's proposal. Each element's binding energies are tied to one measured line, so the functionals' agreement on their size shows little, and it's their changes between members that test them. The runs have a frozen core, and on our test molecules r²SCAN's 2p shifts of Al, Si, P and S were on average 6 to 7% larger than all-electron PySCF's, by up to 0.6 eV, and some metals' were off by as large a share or more. A small shift whose initial- and final-state parts nearly cancel can be off by a larger one. A member with unlike atoms of an element gives the sort that its note names. Unless the quantity names an element, that atom can be of another element from one member to the next, as the one that binds comes first. Outside metals each face has its own zero, its vacuum level, so a change of binding energy between faces includes that of their potentials, and spectra wouldn't show it as it stands. Members can differ in their site and coverage, and their own records have the known errors."], "members": [{"member": "H2O", "note": "1s of O in H2O, bonded to 2 H, and to Hf of the surface; counted from free H2O's O bonded to 2 H; its sort is unchecked against measurements", "r²SCAN": -1.27, "HSE06": -1.26, "PBEsol": -1.39}, {"member": "H2O2", "note": "1s of O in H2O2, bonded to H and O, and to Hf of the surface; counted from free H2O2's O bonded to H and O; its own record has a doubt; its sort is unchecked against measurements. Its energy was slow to settle, probably as electrons drifted into a level that the hole pulls down, so every functional's value may include some or all of that transfer.", "r²SCAN": -2.18, "HSE06": -1.98, "PBEsol": -2.28}, {"member": "O3", "note": "1s of O in O3, bonded to O, and to Hf of the surface; counted from free O3's O bonded to O; its sort is unchecked against measurements", "r²SCAN": -5.94, "HSE06": -5.89, "PBEsol": -5.87}, {"member": "CO2", "note": "1s of O in CO2, bonded to C, and to Hf of the surface; counted from free CO2's O bonded to C; its sort is unchecked against measurements", "r²SCAN": -5.57, "HSE06": -5.58, "PBEsol": -5.51}], "agreement": {"margin": 0.1, "all methods": {"on_each_member's_sign": {"agree": 4, "disagree": 0}, "on_each_pair's_order": {"agree": 6, "disagree": 0}}, "HSE06 against r²SCAN": {"on_each_member's_sign": {"agree": 4, "disagree": 0}, "on_each_pair's_order": {"agree": 6, "disagree": 0}, "mean_difference": 0.0625, "mean_absolute_difference_as_percent_of_the_mean_size": 1.8, "mean_absolute_difference_in_changes_between_members_as_percent_of_their_mean_size": 3.9}, "PBEsol against r²SCAN": {"on_each_member's_sign": {"agree": 4, "disagree": 0}, "on_each_pair's_order": {"agree": 6, "disagree": 0}, "mean_difference": -0.0225, "mean_absolute_difference_as_percent_of_the_mean_size": 2.3, "mean_absolute_difference_in_changes_between_members_as_percent_of_their_mean_size": 4.2}}}, {"quantity": "shift from the substrate's own line, of a surface atom that the species has changed, in eV", "methods_and_checks": ["Plane-wave PAW DFT in VASP 6.6.1, as the difference of total energies with and without a core hole, corrected on a surface for the hole's periodic images. Each functional takes the same structure, which r²SCAN+rVV10 in our DFT code relaxed, mostly from a learned potential's proposal. Each element's binding energies are tied to one measured line, so the functionals' agreement on their size shows little, and it's their changes between members that test them. The runs have a frozen core, and on our test molecules r²SCAN's 2p shifts of Al, Si, P and S were on average 6 to 7% larger than all-electron PySCF's, by up to 0.6 eV, and some metals' were off by as large a share or more. A small shift whose initial- and final-state parts nearly cancel can be off by a larger one. A member with unlike atoms of an element gives the sort that its note names. Unless the quantity names an element, that atom can be of another element from one member to the next, as the one that binds comes first. Outside metals each face has its own zero, its vacuum level, so a change of binding energy between faces includes that of their potentials, and spectra wouldn't show it as it stands. Members can differ in their site and coverage, and their own records have the known errors."], "members": [{"member": "H2O", "note": "4f7/2 of surface Hf bonded to 5 O and N, and to O of the species; its sort is unchecked against measurements", "r²SCAN": -0.12, "HSE06": -0.12, "PBEsol": -0.11}, {"member": "H2O2", "note": "4f7/2 of surface Hf bonded to 5 O and N, and to O of the species; its sort is unchecked against measurements", "r²SCAN": -0.17, "HSE06": -0.16, "PBEsol": -0.16}, {"member": "O3", "note": "4f7/2 of surface Hf bonded to 5 O and N, and to O of the species; its sort is unchecked against measurements", "r²SCAN": -0.24, "HSE06": -0.22, "PBEsol": -0.23}, {"member": "CO2", "note": "4f7/2 of surface Hf bonded to 5 O and N, and to O of the species; its sort is unchecked against measurements", "r²SCAN": 0.05, "HSE06": 0.08, "PBEsol": 0.04}], "agreement": {"margin": 0.1, "all methods": {"on_each_member's_sign": {"agree": 3, "disagree": 0, "too_close_to_tell": 1}, "on_each_pair's_order": {"agree": 3, "disagree": 0, "too_close_to_tell": 3}}, "HSE06 against r²SCAN": {"on_each_member's_sign": {"agree": 3, "disagree": 0, "too_close_to_tell": 1}, "on_each_pair's_order": {"agree": 3, "disagree": 0, "too_close_to_tell": 3}, "mean_difference": 0.015, "mean_absolute_difference_as_percent_of_the_mean_size": 10.3, "mean_absolute_difference_in_changes_between_members_as_percent_of_their_mean_size": 10.9}, "PBEsol against r²SCAN": {"on_each_member's_sign": {"agree": 3, "disagree": 0, "too_close_to_tell": 1}, "on_each_pair's_order": {"agree": 4, "disagree": 0, "too_close_to_tell": 2}, "mean_difference": 0.005, "mean_absolute_difference_as_percent_of_the_mean_size": 6.9, "mean_absolute_difference_in_changes_between_members_as_percent_of_their_mean_size": 6.5}}}]}